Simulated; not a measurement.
{"formula": "Hf2FePt9", "space_group": "P4/mmm", "property": "orbital make-up of the electronic states", "method": {"name": "r²SCAN, with Löwdin's projections of the states", "program": "our DFT code", "known_error": "In our tests on 61 crystals, our DFT code and VASP agreed within 0.05 eV on a centre and 1 point on a share nine times in ten, but another choice of orbitals often changes a share by 10 to 60% of itself, and typically moves a centre by 0.1 eV, or by 0.3 for an early metal's d and 0.7 for a metal's p."}, "notes": ["Our DFT code projects the states on free atoms' orbitals, made orthogonal by Löwdin's method, and our own script averages over energy, so counts and shares are approximate.", "A shell's centre is the mean energy of the middle 80% of its filled states, over all its element's atoms, and its marks are the means around their 10% and 90% points. Its count includes its share of the bonds, so a formally empty shell has one too.", "Energies are from the Fermi level, and states are counted down to −12 eV, or −17 for Hf 5d. A shell may have gaps between its marks, so its centre is a mean and needn't be a level. Weight in a distant band can pull a mark far out, and the centre too.", "Densities of states are of both spins, and are converged to about 5%, except beside narrow peaks and in dips. Those at the Fermi level are averaged over about 0.1 eV, so beside a steep edge they take in its tail.", "The rest of the states lies in shells that aren't named, such as most elements' outer s, or in no orbital, as between the atoms. Most metals' empty p shells aren't projected on, so their neighbours' counts and shares take in part of that weight.", "These states are calculated without spin–orbit coupling, which would split Hf 5d and Pt 5d.", "The remaining notes are on the crystal's structure and ground state.", "r²SCAN can give a metal moments that are too large, or that the real one lacks, and can choose the wrong order."], "structure": {"cell": {"a": 3.972, "c": 11.88}, "sites": [["Hf", "2g", 0, 0, 0.3279], ["Fe", "1a", 0, 0, 0], ["Pt", "1c", 0.5, 0.5, 0], ["Pt", "2e", 0, 0.5, 0.5], ["Pt", "2h", 0.5, 0.5, 0.3313], ["Pt", "4i", 0, 0.5, 0.1618]], "relaxed_in": "r²SCAN", "starting_structure": "a calculated one from the Alexandria database"}, "values": {"filled_shells": {"Hf 5d": {"electrons_per_atom": 2.9, "centre_eV": -4.0, "lower_mark_eV": -6.6, "upper_mark_eV": -1.2}, "Fe 3d": {"electrons_per_atom": 6.3, "centre_eV": -4.44, "lower_mark_eV": -6.2, "upper_mark_eV": -1.6}, "Pt 5d": {"electrons_per_atom": 9.0, "centre_eV": -3.71, "lower_mark_eV": -6.1, "upper_mark_eV": -1.3}}, "states_at_the_fermi_level_per_eV_per_atom": 0.34, "mean_states_per_eV_per_atom_in_ranges_from_the_fermi_level": {"−1.5 to 0 eV": 0.71, "−0.3 to 0 eV": 0.52, "0 to 0.3 eV": 0.27, "0 to 1.5 eV": 0.43}, "shares_at_the_fermi_level_percent": {"Pt 5d": 84, "Fe 3d": 7, "Hf 5d": 3, "the rest": 6}, "states_at_the_fermi_level_per_eV_per_atom_of_its_element": {"Hf 5d": 0.063, "Fe 3d": 0.27, "Pt 5d": 0.38}}, "ground_state": {"method": "r²SCAN", "program": "our DFT code", "energy_above_hull_meV_per_atom": 0, "magnetic_order": "antiferromagnetic"}, "notes_on_the_results": {"notes": ["Within 1.5 eV of the Fermi level the density of states, per eV and atom and averaged over about 0.1 eV, is highest (1.00) at −1.40 eV. Within 1.5 eV of the Fermi level it is lowest (0.12) at +1.05 eV."]}, "run_times": {"this_property": ["Our DFT code, r²SCAN single point with density of states (24 atoms, 225 k-points, 1,377-point k-mesh for the density of states, spin-polarised): 3.4 min on 16 vCPUs (AMD EPYC)."]}}